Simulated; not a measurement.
{"formula": "CsBiGeCl6", "space_group": "P312", "property": "refractive index and optical absorption", "method": {"name": "r²SCAN+rVV10 by independent particles, moved to HSE06's gap, without excitons, local fields, phonons or spin–orbit coupling", "program": "dft", "known_error": "In our tests on 54 crystals with direct gaps over 1.2 eV, it missed the refractive index measured below the gap by 3% on average, while Abbe numbers were about a quarter too high, and absorption near the edge was often only half the measured."}, "notes": ["If p, d or f levels of Bi form a band edge, spin–orbit coupling mixes them, which can brighten a weak or forbidden transition, though not one that parity forbids, and can shrink the spread between polarisations.", "The onsets share the error of HSE06's gap. In our tests on 56 compounds of Tl, Pb or Bi, HSE06 without spin–orbit coupling missed the measured gap by 0.5 eV on average, and was usually too wide.", "The remaining notes are on the crystal's structure and ground state.", "Without spin–orbit coupling, the gap in r²SCAN+rVV10 of a compound of Pb, Bi or Po can be far wider than the real one, as it is in PbTe and Bi₂Te₃.", "With spin–orbit coupling a gap in r²SCAN+rVV10 is usually too narrow, so it needn't be nearer the real one than the gap without."], "caution": "Some of these results are doubtful; see the notes after them.", "structure": {"cell": {"a": 6.964, "c": 7.587}, "sites": [["Cs", "1a", 0, 0, 0], ["Ge", "1d", "1/3", "2/3", 0.5], ["Bi", "1f", "2/3", "1/3", 0.5], ["Cl", "6l", 0.3729, -0.0052, 0.7076]], "relaxed_in": "r²SCAN+rVV10", "starting_structure": "a guess, made by putting other elements into a known structure and scaling its cell"}, "values": {"refractive_index_at_long_wavelengths": 1.88, "electronic_permittivity": 3.52, "refractive_index_at_589_nm": 1.94, "refractive_index_at_589_nm_by_polarisation": {"across c": 1.94, "along c": 1.93}, "birefringence_at_long_wavelengths": 0.014, "birefringence_at_589_nm": 0.019, "abbe_number": 19, "onset_of_direct_absorption_at_1_per_μm_eV": 4.21, "onset_above_band_gap_eV": 0.19, "onset_of_direct_absorption_at_10_per_μm_eV": 4.4, "direct_absorption_at_589_nm_per_μm": 0, "efficiency_of_an_ideal_solar_cell_0.5_μm_thick_by_direct_absorption_percent": 0.0}, "ground_state": {"method": "r²SCAN+rVV10", "program": "dft", "energy_above_hull_meV_per_atom": 69, "magnetic_order": "none"}, "notes_on_the_results": {"notes": ["Every transition is moved up by 0.58 eV, which makes the least direct gap 4.07 eV, as in HSE06. The band gap in HSE06 is 4.02 eV, and without phonons nothing is absorbed between the two.", "The transition across r²SCAN+rVV10's least direct gap, at A, is weak: its Kane energy 2|p|²/m is 0.30 eV, as a mean over polarisations (0.00 across c and 0.89 along c). The first transition at that point whose mean Kane energy is 1 eV or more lies 1.35 eV higher.", "Some polarisation reaches 1 per μm at 4.09 eV, and at 4.31 eV all of them do, a spread of 0.22 eV. By axis, it is first reached at 4.31 eV across c and 4.09 eV along c.", "Up to 11 eV, the mean ε₂, smoothed by 0.1 eV, has 5 peaks, of which the lowest in energy and the most prominent are 9.0 at 5.5 eV, 7.0 at 6.5 eV, 5.3 at 7.3 eV and 1.9 at 9.5 eV.", "Spin–orbit coupling, which is left out, narrows the least direct gap by 0.84 eV, and may move the onsets by as much."]}, "run_times": {"this_property": ["HSE06 single point with band energies (9 atoms, 3×3×3 k-mesh, bands at 5 k-points): 27 s on 16 vCPUs (Intel Xeon).", "r²SCAN+rVV10 single point with independent-particle optics (9 atoms, 4×4×4 k-mesh, 95 bands, k·p interpolation between the k-points): 38 s on 4 vCPUs (Intel Xeon).", "r²SCAN+rVV10 single point with independent-particle optics (9 atoms, 4×4×4 k-mesh, 1 k-point for the optics, 23 empty bands): 27 s on 4 vCPUs (Intel Xeon).", "Together these used 12 vCPU-minutes."]}}